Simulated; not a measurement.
{"formula": "GaAl7N8", "space_group": "Cm", "property": "a dopant's or impurity's charge states, levels and formation energy", "of": {"defect": "Ti on Ga's site"}, "series": ["Guests on Ga's site in GaAl7N8 (Cm)", "Ti on Ga's site in different crystals"], "results": {"r²SCAN": {"method": {"name": "r²SCAN supercell at one k-point, searched from several starting structures in PBEsol, corrected for its size, and set against HSE06's band edges, with the energies of the states that are stable or nearly so from a larger supercell of 128 atoms", "program": "VASP 6.6.1 for the supercells and the alignment of the band edges, and our DFT code for the host's permittivities, gap in HSE06 and competing phases, with our own scripts for the search, the relaxations and the size correction", "known_error": "As it's run here, against 45 measured levels of 3d metals on a site (19 in Si or Ge), this method was 0.21 eV off on average, or 17% of the gap (101% at worst), and mostly too high, where guessing mid-gap is 24% off. Any that it didn't find in the gap (8) count as at its edge. That missed our pass mark, since it often mistook the change from one guest to another. As it's run here, 30 levels of 3d metals were 0.19 eV from measured ones on average, or 22% of their mean depth, and mostly too high. Any that it didn't find in the gap (1) count as at its edge. The tests of the method as it's run here weren't blind: the calculation, and our rules for which values count, were refined after results on those cases had been seen, though nothing was fitted to them. With earlier builds and no larger supercell, a blind test passed our mark on 28 levels of Ti to Cu, nearly all in tetrahedral semiconductors, whose depths were 0.18 eV from measured ones on average (21% of the mean depth), though both in gaps of over 3.5 eV were 0.8 eV too high. Formation energies were checked only for 8 interstitial 3d metals in Si, and were 0.43 eV (16%) from measured ones on average, and mostly too low.", "formation_energies": "They are VASP's, all lowered by 0.07 eV, which is our DFT code's difference from it on single points at a charge of +1, each with its own elements. That is because VASP's PAW files here are lighter."}, "values": {"host_band_gap_in_HSE06_eV": 5.23, "stable_charges": [1, 0, -1], "transition_levels": [{"charges": "+1/0", "above_valence_band_eV": 3.85, "below_conduction_band_eV": 1.38}, {"charges": "0/-1", "above_valence_band_eV": 4.98, "below_conduction_band_eV": 0.25}], "formation_energy_with_fermi_level_at_valence_band_top_eV": {"+1": -1.67, "0": 2.17, "-1": 7.16, "-2": 13.03}, "formation_energy_with_fermi_level_in_mid_gap_eV": 0.94, "growth_for_these_energies": {"favours_the_defect": "most", "chemical_potentials_from_elements_at_0_K_eV": {"Ti": -2.6, "Ga": 0.0}, "in_equilibrium_with": ["solid GaN from the Materials Project", "solid TiN from the Materials Project"]}, "unpaired_electrons": {"+1": 0, "0": 1, "-1": 2}, "capture_of_a_carrier": {"charge_before": 0, "captures": "hole", "zero_phonon_line_eV": 3.85, "relaxation_energy_eV": 0.81, "mean_phonon_energy_meV": 84, "huang_rhys_factor": 9.6, "classical_barrier_to_nonradiative_capture_eV": 2.84, "emission_peak_if_radiative_eV": 3.04, "emission_width_at_300_K_eV": 0.64}}, "bader_charges": {"method": "Bader's partition of r²SCAN's density in our DFT code, on VASP's structures and spins, in units of e. They are usually much smaller than formal charges.", "by_the_cell's_charge": {"+1": {"guest": 2.06, "atom_that_it_replaces": 1.65, "nearest_neighbours": [{"element": "N", "count": 4, "mean_charge": -2.2, "in_the_perfect_crystal": -2.29}]}, "0": {"guest": 1.79, "atom_that_it_replaces": 1.65, "nearest_neighbours": [{"element": "N", "count": 4, "mean_charge": -2.32, "in_the_perfect_crystal": -2.29}]}, "−1": {"guest": 1.45, "atom_that_it_replaces": 1.65, "nearest_neighbours": [{"element": "N", "count": 4, "mean_charge": -2.41, "in_the_perfect_crystal": -2.29}]}}}, "second_code": {"method": "Our DFT code repeated the stable states in r²SCAN as single points on VASP's structures and spins, with its own PAW files and its own energies of the elements. It then searched each for a lower electronic state, with the spin free and the atoms held. The structures, the band edges, any change in a larger supercell and any hydrogen-like estimate are taken from the first calculation, so those aren't checked.", "levels_above_valence_band": {"(+1/0)": {"VASP_eV": 3.85, "dft_eV": 3.84, "difference_as_percent_of_the_gap": -0.1}, "(0/−1)": {"VASP_eV": 4.98, "dft_eV": 4.99, "difference_as_percent_of_the_gap": 0.0}}, "formation_energy_from_the_elements_in_mid_gap": {"VASP_eV": -1.59, "dft_eV": -1.66, "difference_as_percent": -4.5}, "search_by_charge": {"+1": "It found no state more than 0.05 eV lower.", "0": "It found no state more than 0.05 eV lower.", "−1": "It found no state more than 0.05 eV lower."}}, "g0w0": {"method": "Our DFT code ran G₀W₀ from r²SCAN, without spin–orbit coupling, on the host's own cell, with a k-mesh of 3×3×3, and on the defect's closed shells, with the supercell's 64 sites and one k-point. A closed shell's quasiparticle gives the level with the atoms held, and our own code corrects that for the cell's size, taking its charge as a point. VASP's energy of the relaxation that follows is added where an electron leaves, and subtracted where one arrives. A level that takes several electrons at once is the mean of its steps. These levels weren't converged in the cell's size or checked against measurements, and a d or f level can depend strongly on the functional from which G₀W₀ starts.", "host's_gap_eV": 5.96, "levels": {"(+1/0)": {"r²SCAN's_level_as_percent_of_HSE06's_gap": 74, "G₀W₀'s_level_above_its_valence_band_eV": 4.0, "as_percent_of_its_gap": 67, "steps": [{"from_charge": 1, "to_charge": 0, "G₀W₀'s_level_with_the_atoms_held_eV": 4.68, "r²SCAN's_relaxation_energy_eV": 0.7, "change_in_a_larger_supercell_eV": 0.02}]}}}}, "HSE06": {"method": {"name": "HSE06 supercell at one k-point, with the atoms relaxed from where r²SCAN left them after a search in PBEsol, and corrected for its size, with r²SCAN's changes of energy in a larger supercell of 128 atoms", "program": "Our DFT code, after the semilocal runs in VASP 6.6.1, with our own scripts for the search, the relaxations and the size correction", "known_error": "As it's run here, against 45 measured levels of 3d metals on a site (19 in Si or Ge), this method was 0.18 eV off on average, or 16% of the gap (101% at worst), where guessing mid-gap is 24% off. Any that it didn't find in the gap (7) count as at its edge. That missed our pass mark, since it often mistook the change from one guest to another. As it's run here, 30 levels of 3d metals were 0.18 eV from measured ones on average, or 21% of their mean depth. Any that it didn't find in the gap (5) count as at its edge. The tests of the method as it's run here weren't blind: the calculation, and our rules for which values count, were refined after results on those cases had been seen, though nothing was fitted to them."}, "values": {"host_band_gap_eV": 5.23, "stable_charges": [1, 0, -1], "transition_levels": [{"charges": "+1/0", "above_valence_band_eV": 3.52, "below_conduction_band_eV": 1.71}, {"charges": "0/-1", "above_valence_band_eV": 4.91, "below_conduction_band_eV": 0.32}], "capture_of_a_carrier": {"charge_before": 0, "captures": "hole", "zero_phonon_line_eV": 3.52, "relaxation_energy_eV": 0.84, "mean_phonon_energy_meV": 88, "huang_rhys_factor": 9.6, "classical_barrier_to_nonradiative_capture_eV": 2.15, "emission_peak_if_radiative_eV": 2.68, "emission_width_at_300_K_eV": 0.66}}}, "DD-RSH-CAM": {"method": {"name": "DD-RSH-CAM supercell at one k-point, with the atoms relaxed from where r²SCAN left them after a search in PBEsol, and corrected for its size, with r²SCAN's changes of energy in a larger supercell of 128 atoms", "program": "Our DFT code, after the semilocal runs in VASP 6.6.1, with our own scripts for the search, the relaxations and the size correction", "known_error": "As it's run here, against 42 measured levels of 3d metals on a site (19 in Si or Ge), this method was 0.23 eV off on average, or 19% of the gap (89% at worst), where guessing mid-gap is 24% off. Any that it didn't find in the gap (7) count as at its edge. That missed our pass mark, since it often mistook the change from one guest to another. It gave no value for 3 more. As it's run here, 27 levels of 3d metals were 0.44 eV from measured ones on average, or 51% of their mean depth. We count that as a miss. Any that it didn't find in the gap (7) count as at its edge. It gave no value for 3 more, which may be the harder ones. The tests of the method as it's run here weren't blind: the calculation, and our rules for which values count, were refined after results on those cases had been seen, though nothing was fitted to them."}, "values": {"host_band_gap_eV": 5.99, "stable_charges": [1, 0, -1], "transition_levels": [{"charges": "+1/0", "above_valence_band_eV": 3.87, "below_conduction_band_eV": 2.11}, {"charges": "0/-1", "above_valence_band_eV": 5.45, "below_conduction_band_eV": 0.53}], "capture_of_a_carrier": {"charge_before": 0, "captures": "hole", "zero_phonon_line_eV": 3.87, "relaxation_energy_eV": 0.91, "mean_phonon_energy_meV": 89, "huang_rhys_factor": 10.2, "classical_barrier_to_nonradiative_capture_eV": 2.43, "emission_peak_if_radiative_eV": 2.97, "emission_width_at_300_K_eV": 0.69}}}}, "agreement": "The functionals r²SCAN, HSE06 and DD-RSH-CAM agree that this defect can turn positive (a donor level) or negative (an acceptor level), and that it is stable at a charge of +1, 0 and −1. A level counts here however deep it is, and needn't dope the crystal. Of the levels that can be compared, (+1/0) differs most: r²SCAN, HSE06 and DD-RSH-CAM put it 74%, 67% and 65% of the way up their gaps, and differ by 9% of the gap. These results aren't independent: the hybrids start from r²SCAN's structures and spins, or from each other's, and try no other charge, and r²SCAN takes HSE06's band edges.", "formation_energy_from_the_elements_in_mid_gap": {"about": "The guest comes from its element at 0 K, and any atom that it replaces returns to its own, so no compound limits their chemical potentials. The Fermi level is in the middle of HSE06's gap, and each method has its own lowest charge there. The elements have r²SCAN's structures and magnetic orders in each method, but for weak moments and moves worth under 0.05 eV, and any change that r²SCAN found in a larger supercell is added in each. Unless it's noted otherwise, the r²SCAN and rev-vdW-DF2 values are VASP's, shifted by our DFT code's difference from it on single points in r²SCAN. The HSE06 value comes from the same code and supercells as its levels, with no dispersion forces. The rev-vdW-DF2 value comes from single points in VASP on r²SCAN's structures and spins, at each charge within 0.5 eV of the lowest in r²SCAN. HSE06's and rev-vdW-DF2's formation energies haven't been checked against measurements. HSE06's value rests on elemental Ti, and a hybrid is poorly suited to a metal with partly filled d bands.", "r²SCAN": {"program": "VASP, shifted towards our DFT code", "charge": 1, "energy_eV": -1.66}, "HSE06": {"program": "our DFT code", "charge": 1, "energy_eV": -1.66, "by_charge_with_fermi_level_at_valence_band_top_eV": {"+1": -4.27, "0": -0.75, "−1": 4.16}}, "rev-vdW-DF2": {"program": "VASP, shifted towards our DFT code", "charge": 1, "energy_eV": -1.53}, "agreement": {"on_the_sign": "they agree", "spread_eV": 0.13, "spread_as_percent_of_the_mean_size": 8}}, "explaining_quantities": {"about": "These are for the first supercell, and the charges that came out stable, except those whose energy is only an estimate. Each functional relaxes from the last one's structure, and stops once it's predicted to gain under 8 meV more (16 in r²SCAN, after its first step), so distances may be a few hundredths of an Å off its own minimum, or still the last one's. One k-point can split bonds that should be equal, by as much as 6% for a soft centre in a narrow gap, and so a splitting of that size doesn't show a real distortion. A guest's move off its site may be false too. Orbitals are Kohn–Sham ones at the supercell's one k-point, which misses the band edges, and count from that functional's own valence-band top with no correction for the cell's charge, so they aren't transition levels. The nearest atoms needn't all be bonded.", "host_band_edges_on_r²SCAN's_structure_with_the_mean_potentials_aligned": {"r²SCAN": {"valence_band_top_eV": 0.0, "conduction_band_bottom_eV": 4.48}, "HSE06": {"valence_band_top_eV": -0.63, "conduction_band_bottom_eV": 4.59}}, "host_static_permittivity_in_r²SCAN_principal_values": [8.0, 8.0, 9.3], "r²SCAN": {"moments_and_shares": "within VASP's atomic spheres", "nearest_atoms_of_the_replaced_atom_Å": {"N": [1.94, 1.94, 1.94, 1.95]}, "by_charge": {"+1": {"nearest_atoms_Å": {"N": [1.93, 1.93, 1.93, 1.94]}, "guest_off_its_site_Å": 0.04, "largest_move_of_a_host_atom_Å": 0.05, "the_cell's_moment_μB": 0, "highest_filled_orbital": {"eV": -0.25, "percent_on_the_guest": 1}, "lowest_empty_orbital": {"eV": 3.45, "percent_on_the_guest": 88}}, "0": {"nearest_atoms_Å": {"N": [1.98, 1.98, 2.04, 2.08]}, "guest_off_its_site_Å": 0.12, "largest_move_of_a_host_atom_Å": 0.09, "the_cell's_moment_μB": 1, "moment_on_the_guest_μB": 0.84, "highest_filled_orbital": {"eV": 3.39, "percent_on_the_guest": 88}, "lowest_empty_orbital": {"eV": 4.07, "percent_on_the_guest": 89}}, "-1": {"nearest_atoms_Å": {"N": [2.06, 2.06, 2.07, 2.24]}, "guest_off_its_site_Å": 0.26, "largest_move_of_a_host_atom_Å": 0.2, "the_cell's_moment_μB": 2, "moment_on_the_guest_μB": 1.48, "highest_filled_orbital": {"eV": 4.11, "percent_on_the_guest": 88}, "lowest_empty_orbital": {"eV": 5.27, "percent_on_the_guest": 69}}}}, "HSE06": {"moments_and_shares": "Hirshfeld's and Voronoi's, in our DFT code", "nearest_atoms_of_the_replaced_atom_Å": {"N": [1.93, 1.93, 1.94, 1.95]}, "by_charge": {"+1": {"nearest_atoms_Å": {"N": [1.9, 1.9, 1.91, 1.92]}, "guest_off_its_site_Å": 0.04, "largest_move_of_a_host_atom_Å": 0.07, "the_cell's_moment_μB": 0, "highest_filled_orbital": {"eV": -0.26, "percent_on_the_guest": 0}, "lowest_empty_orbital": {"eV": 4.7, "percent_on_the_guest": 68}}, "0": {"nearest_atoms_Å": {"N": [1.96, 1.96, 2.01, 2.06]}, "guest_off_its_site_Å": 0.11, "largest_move_of_a_host_atom_Å": 0.08, "the_cell's_moment_μB": 1, "moment_on_the_guest_μB": 0.82, "highest_filled_orbital": {"eV": 2.85, "percent_on_the_guest": 73}, "lowest_empty_orbital": {"eV": 5.43, "percent_on_the_guest": 65}}, "-1": {"nearest_atoms_Å": {"N": [2.06, 2.06, 2.06, 2.22]}, "guest_off_its_site_Å": 0.23, "largest_move_of_a_host_atom_Å": 0.19, "the_cell's_moment_μB": 2, "moment_on_the_guest_μB": 1.5, "highest_filled_orbital": {"eV": 4.0, "percent_on_the_guest": 71}, "lowest_empty_orbital": {"eV": 6.25, "percent_on_the_guest": 12}}}}, "DD-RSH-CAM": {"moments_and_shares": "Hirshfeld's and Voronoi's, in our DFT code", "nearest_atoms_of_the_replaced_atom_Å": {"N": [1.93, 1.93, 1.94, 1.95]}, "by_charge": {"+1": {"nearest_atoms_Å": {"N": [1.9, 1.9, 1.9, 1.92]}, "guest_off_its_site_Å": 0.03, "largest_move_of_a_host_atom_Å": 0.07, "the_cell's_moment_μB": 0, "highest_filled_orbital": {"eV": -0.27, "percent_on_the_guest": 0}, "lowest_empty_orbital": {"eV": 5.99, "percent_on_the_guest": 63}}, "0": {"nearest_atoms_Å": {"N": [1.96, 1.96, 2.02, 2.06]}, "guest_off_its_site_Å": 0.1, "largest_move_of_a_host_atom_Å": 0.07, "the_cell's_moment_μB": 1, "moment_on_the_guest_μB": 0.85, "highest_filled_orbital": {"eV": 2.18, "percent_on_the_guest": 72}, "lowest_empty_orbital": {"eV": 6.72, "percent_on_the_guest": 56}}, "-1": {"nearest_atoms_Å": {"N": [2.08, 2.08, 2.09, 2.19]}, "guest_off_its_site_Å": 0.15, "largest_move_of_a_host_atom_Å": 0.19, "the_cell's_moment_μB": 2, "moment_on_the_guest_μB": 1.58, "highest_filled_orbital": {"eV": 3.65, "percent_on_the_guest": 75}, "lowest_empty_orbital": {"eV": 7.13, "percent_on_the_guest": 2}}}}}, "structure": {"host": {"relaxed_in": "r²SCAN", "relaxed_by": "our DFT code", "cell": {"a": 10.019, "b": 6.231, "c": 7.364, "beta": 132.87}, "sites": [["Ga", "2a", 0, 0, 0], ["Al", "2a", 0.0854, 0, 0.6667], ["Al", "2a", 0.5012, 0, 0.0005], ["Al", "2a", 0.5827, 0, 0.666], ["Al", "4b", 0.2511, 0.2502, 0.5008], ["Al", "4b", 0.3348, 0.2494, 0.1681], ["N", "2a", 0.3109, 0, 0.0007], ["N", "2a", 0.3929, 0, 0.6667], ["N", "2a", 0.8052, 0, 1], ["N", "2a", 0.8928, 0, 0.6602], ["N", "4b", 0.0613, 0.2506, 0.5008], ["N", "4b", 0.1471, 0.2548, 0.1709]], "starting_structure": "an ordered model of a disordered alloy, made by putting other elements into a structure from the Materials Project or the Crystallography Open Database and relaxing it with the learned potential PET-OMat"}, "defect_in_r²SCAN": {"supercell_vectors_Å": [[-5.009, -6.231, -5.396], [5.009, -6.231, 5.396], [-5.01, -6.231, 5.398]], "the_16_nearest_atoms_from_the_guest_by_charge_Å": {"+1": [["N", 0.57, 1.59, 0.92], ["N", 0.57, -1.59, 0.92], ["N", 0.59, 0.0, -1.84], ["N", -1.94, 0.0, 0.0], ["N", 3.05, 0.0, 0.01], ["Al", 2.5, -1.57, 0.91], ["Al", 2.5, 1.57, 0.91], ["Al", 2.52, 0.0, -1.81], ["Al", -2.54, -1.58, 0.92], ["Al", -2.54, 1.59, 0.92], ["Al", -2.55, 0.0, -1.83], ["Al", -0.04, -1.58, -2.72], ["Al", -0.04, 1.58, -2.72], ["Al", -0.04, 3.15, -0.01], ["Al", -0.04, -3.15, -0.01], ["Al", -0.04, -1.56, 2.74]], "0": [["N", 0.52, 1.67, 0.91], ["N", 0.52, -1.68, 0.91], ["N", 0.55, 0.0, -1.96], ["N", -2.08, 0.0, -0.03], ["N", 2.96, 0.0, -0.03], ["Al", 2.42, 1.58, 0.88], ["Al", 2.42, -1.58, 0.88], ["Al", 2.43, 0.0, -1.87], ["Al", -0.11, 1.58, 2.68], ["Al", -0.11, -1.58, 2.68], ["Al", -0.11, 3.15, -0.04], ["Al", -0.11, -3.15, -0.04], ["Al", -2.61, -1.56, 0.87], ["Al", -2.61, 1.56, 0.87], ["Al", -0.1, 1.56, -2.76], ["Al", -0.1, -1.56, -2.76]], "-1": [["N", 0.4, 1.75, 1.02], ["N", 0.4, -1.75, 1.02], ["N", 0.42, 0.0, -2.03], ["N", -2.24, 0.0, 0.01], ["N", 2.81, 0.0, 0.01], ["Al", 2.25, 1.59, 0.93], ["Al", 2.25, -1.59, 0.93], ["Al", 2.27, 0.0, -1.84], ["Al", -0.26, -1.56, -2.72], ["Al", -0.26, 1.56, -2.72], ["Al", -0.25, -3.14, 0.02], ["Al", -0.25, 3.14, 0.02], ["Al", -0.26, 1.59, 2.73], ["Al", -0.26, -1.59, 2.73], ["Al", -2.73, -1.54, 0.9], ["Al", -2.73, 1.54, 0.9]]}}}, "notes": {"on all the methods": ["Charges from +1 to −3 were calculated, in a supercell of 64 atoms whose images lie 9.6 Å apart. There, at one mean-value k-point, away from Γ, VASP relaxed 52 defect structures with PBEsol, and then, with r²SCAN, the best at each charge that the defect held. A relaxation stops, often at its first step in the second functional, once it is predicted to gain under 4 meV more in the first or 8 meV in the second (16 after its first step), and that gain is counted. One that runs out of steps may have up to 50 meV left. The size correction (after Kumagai and Oba) uses a static permittivity of 8.0 to 9.3 by axis. Of the structures in PBEsol, 20 began from random distortions, at charges of +1, 0 and −1. Where PBEsol left other forms near the best there, the lowest few were relaxed in r²SCAN too. Last, one in PBEsol began from the best structure of a nearby charge. That stage found no clearly lower state that is counted.", "Only the nearest neighbours are listed, so longer bonds may be left out.", "Every value leaves out spin–orbit coupling, which in r²SCAN hardly changes the host's gap.", "The host was relaxed with its symmetry kept. On a coarser k-mesh that both codes took, VASP's gap with the supercell's PAW files differs from our DFT code's in HSE06 by −0.008 eV (−0.2%), and in DD-RSH-CAM by −0.045 eV (−0.7%). The conduction-band bottom is set by our DFT code's gap, so depths below it from VASP's cells would change by as much against VASP's own.", "DD-RSH-CAM's share of exact exchange comes from the electronic permittivity in r²SCAN, and wasn't made self-consistent. Fitted to the screening in the random-phase approximation on r²SCAN's bands, its inverse range is 1.44 Å⁻¹.", "The search can still miss a lower structure. In 91 settled defects of a random sample, twelve further random starting structures at each charge that they held lowered the least energy at some Fermi level by over 0.1 eV in 11, in r²SCAN's first supercell. The median of those falls was 0.4 eV (17% of the gap), and the largest 1.9 eV. Counting unstable charges too, 27 of 424 states fell by over 0.1 eV. This record's values include no such further random structures.", "To scale any error here, 0.1 eV is 1.9% of this crystal's gap in HSE06. The tests and other runs of ours that the methods' notes cite mostly used earlier builds of the programs."], "on r²SCAN": ["Aligned by the mean electrostatic potential, HSE06's valence-band top lies 0.63 eV below r²SCAN's, and its conduction-band bottom 0.11 eV above r²SCAN's, whose gap is 4.48 eV with the supercell's settings. Unless it is said below, a deep level stays put while those edges move, so its depth changes by that edge's shift.", "With r²SCAN, VASP also relaxed the states that are stable or nearly so in a larger supercell, of 128 atoms whose images lie 11.8 Å apart, and corrected them likewise. That changed their energies by +0.02 eV at +1, +0.04 eV at 0 and +0.03 eV at −1. The results include those changes, while the structures and the relaxation that follows a capture are the first cell's. Any other charge takes the change of the nearest one that was repeated. Counting from the valence-band top, the first cell alone gave (+1/0) at 3.83 eV; (0/−1) at 5.00 eV.", "At a charge of +1, it has 4 N at 1.93 Å, where Ga had 4 N at 1.94 Å. At a charge of 0, with one unpaired electron and 94% of the atoms' spin on one Ti, it has 4 N at 1.98 to 2.08 Å, where Ga had 4 N at 1.94 Å. At a charge of −1, with two unpaired electrons and 96% of the atoms' spin on one Ti, it has 4 N at 2.06 to 2.24 Å, where Ga had 4 N at 1.94 Å, and lies 0.3 Å off the site.", "These energies put the crystal 2 meV per atom above its competing phases of other formulas, which is within the functional's error, so it is taken as level with them, which narrows the chemical potentials' range or fixes them.", "At a charge of 0 the defect can capture a hole from the valence-band top, which frees 3.85 eV. The atoms then move, by 1.0 amu^½ Å in mass-weighted distance, and give 0.81 eV to phonons, so the emission peaks at 3.04 eV. Of that relaxation, 0.24 eV is the correction for the cell's size, mostly for the ions' polarisation beyond it. The motion and its forces are only those within the cell. By the forces that set off that motion, the phonons' mean energy is 84 meV, and so the Huang–Rhys factor is 9.6. That makes the band 0.62 eV wide at half its height in the cold, and 0.64 eV at 300 K. The two states' parabolas cross 2.8 eV up, which is the classical barrier to capture without light. Any error in HSE06's gap passes into these energies. Stiff modes rule the phonons' mean energy, so the Huang–Rhys factor is a lower bound. This isn't the light of a transition within Ti's own d or f shells, which wasn't calculated. In our tests of an earlier version of this method in GaN, emission peaks were 0.15 to 0.9 eV too low, or 4 to 26% of its gap.", "Where Ti has a partly filled d or f shell, its levels are less sure, since r²SCAN misplaces such a shell.", "With the Fermi level at the valence-band top, the formation energy is 19.52 eV at a charge of −3. By these runs that charge is never stable, and in a larger cell the defect may not keep it.", "N₂ is taken as no richer than at 1000 K and 1 bar, and all else is at 0 K. With the Fermi level less than 1.67 eV above the valence-band top its energy is below zero, so it would form until it had pushed the Fermi level back.", "HSE06 often makes so wide a gap too narrow, by a few tenths of an eV or, in the widest, by over 2 eV, so levels may lie further from one edge or both than is given, and one just inside the true gap may be missed. The edges' error also passes into the formation energies of charged states, and of those with a shallow or localised carrier.", "The chemical potentials rest on energies at 0 K in r²SCAN, by our DFT code, of the elements, the host and any competing phases, each relaxed within its symmetry and searched for lower magnetic states in small cells. Those phases were picked from lists of known and predicted crystals by earlier calculations and learned potentials' estimates, so one may have been missed. Unmeasured cells that seem to be only the host with a little of the guest weren't counted.", "The formation energy depends only on the difference between the two chemical potentials, and other pairs may give the same."], "on HSE06": ["Our DFT code then relaxed the perfect cell and five of the defect's structures in HSE06, on the same lattice. The perfect cell's atoms moved by up to 0.01 Å, which gained 0.01 eV, and the defect's structures were given the same moves beforehand. The valence-band top and the gap of 5.23 eV are HSE06's by our DFT code for the crystal's own cell, whose atoms were relaxed likewise, but on a k-mesh and with its symmetry kept. That hardly changed the gap.", "At each structure's end our DFT code searched for a lower electronic state, with the net spin free. The atoms were held in that search, so it can miss a state that is lower only once they have moved. For the states that count it found none more than 0.03 eV lower.", "With r²SCAN, VASP also relaxed the states that are stable or nearly so in a larger supercell, of 128 atoms whose images lie 11.8 Å apart, and corrected them likewise. That changed their energies by +0.02 eV at +1, +0.04 eV at 0 and +0.03 eV at −1. HSE06 wasn't run in that cell, and its energies at those charges are given the same changes. Any other charge takes the change of the nearest one that was repeated.", "As the Fermi level rises through the gap, the defect's charge goes from +1 to 0, then −1. (+1/0) lies 3.52 eV above the valence-band top and 1.71 eV below the conduction-band bottom. (0/−1) lies 4.91 eV above the valence-band top and 0.32 eV below the conduction-band bottom.", "Counting from the valence-band top, the study from r²SCAN's energies, in the same gap, has (+1/0) at 3.85 eV; (0/−1) at 4.98 eV.", "At a charge of +1, it has 4 N at 1.91 Å, where Ga had 4 N at 1.93 Å. At a charge of 0, with one unpaired electron and 82% of the atoms' spin on one Ti, it has 4 N at 1.96 to 2.06 Å, where Ga had 4 N at 1.93 Å. At a charge of −1, with two unpaired electrons and 75% of the atoms' spin on one Ti, it has 4 N at 2.06 to 2.22 Å, where Ga had 4 N at 1.93 Å.", "The defect's own relaxation in HSE06 gained 0.02 eV at +1, 0.01 eV at 0, 0.02 eV at −1, 0.01 eV at −2 and 0.01 eV at −3.", "At a charge of 0 the defect can capture a hole from the valence-band top, which frees 3.52 eV. The atoms then move, by 1.0 amu^½ Å in mass-weighted distance, and give 0.84 eV to phonons, so the emission peaks at 2.68 eV. Of that relaxation, 0.25 eV is the correction for the cell's size, mostly for the ions' polarisation beyond it. The motion and its forces are only those within the cell. By the forces that set off that motion, the phonons' mean energy is 88 meV, and so the Huang–Rhys factor is 9.6. That makes the band 0.64 eV wide at half its height in the cold, and 0.66 eV at 300 K. The two states' parabolas cross 2.1 eV up, which is the classical barrier to capture without light. Any error in HSE06's gap passes into these energies. Stiff modes rule the phonons' mean energy, so the Huang–Rhys factor is a lower bound. This isn't the light of a transition within Ti's own d or f shells, which wasn't calculated. This hybrid's light, as it's calculated here, wasn't checked against measurement.", "Where Ti has a partly filled d or f shell, its levels are less sure, since its starting structures and spins come from semilocal functionals, and a hybrid too can misplace such a shell.", "HSE06 often makes so wide a gap too narrow, by a few tenths of an eV or, in the widest, by over 2 eV, so levels may lie further from one edge or both than is given, and one just inside the true gap may be missed."], "on DD-RSH-CAM": ["Our DFT code then relaxed the perfect cell and five of the defect's structures in DD-RSH-CAM, on the same lattice. The perfect cell's atoms moved by up to 0.01 Å, which gained 0.00 eV, and the defect's structures were given the same moves beforehand. The valence-band top and the gap of 5.99 eV are DD-RSH-CAM's by our DFT code for the crystal's own cell, whose atoms were relaxed likewise, but on a k-mesh and with its symmetry kept. That hardly changed the gap. DD-RSH-CAM's share of exact exchange falls from 100% at short range to 23% at long range, which is the inverse of the crystal's electronic permittivity, and is half way between at 0.3 Å.", "At each structure's end our DFT code searched for a lower electronic state, with the net spin free. The atoms were held in that search, so it can miss a state that is lower only once they have moved. For the states that count it found none more than 0.03 eV lower.", "With r²SCAN, VASP also relaxed the states that are stable or nearly so in a larger supercell, of 128 atoms whose images lie 11.8 Å apart, and corrected them likewise. That changed their energies by +0.02 eV at +1, +0.04 eV at 0 and +0.03 eV at −1. DD-RSH-CAM wasn't run in that cell, and its energies at those charges are given the same changes. Any other charge takes the change of the nearest one that was repeated.", "As the Fermi level rises through the gap, the defect's charge goes from +1 to 0, then −1. (+1/0) lies 3.87 eV above the valence-band top and 2.11 eV below the conduction-band bottom. (0/−1) lies 5.45 eV above the valence-band top and 0.53 eV below the conduction-band bottom.", "Counting from the valence-band top, the study from r²SCAN's energies, in HSE06's gap of 5.2 eV, has (+1/0) at 3.85 eV; (0/−1) at 4.98 eV. That puts (+1/0) 1.38 eV and (0/−1) 0.25 eV below HSE06's conduction-band bottom.", "At a charge of +1, it has 4 N at 1.91 Å, where Ga had 4 N at 1.94 Å. At a charge of 0, with one unpaired electron and 85% of the atoms' spin on one Ti, it has 4 N at 1.96 to 2.06 Å, where Ga had 4 N at 1.94 Å. At a charge of −1, with two unpaired electrons and 79% of the atoms' spin on one Ti, it has 4 N at 2.08 to 2.19 Å, where Ga had 4 N at 1.94 Å.", "The defect's own relaxation in DD-RSH-CAM gained 0.03 eV at +1, 0.01 eV at 0, 0.06 eV at −1, 0.02 eV at −2 and 0.02 eV at −3.", "At a charge of 0 the defect can capture a hole from the valence-band top, which frees 3.87 eV. The atoms then move, by 1.0 amu^½ Å in mass-weighted distance, and give 0.91 eV to phonons, so the emission peaks at 2.97 eV. Of that relaxation, 0.25 eV is the correction for the cell's size, mostly for the ions' polarisation beyond it. The motion and its forces are only those within the cell. By the forces that set off that motion, the phonons' mean energy is 89 meV, and so the Huang–Rhys factor is 10. That makes the band 0.67 eV wide at half its height in the cold, and 0.69 eV at 300 K. The two states' parabolas cross 2.4 eV up, which is the classical barrier to capture without light. Any error in DD-RSH-CAM's gap passes into these energies. Stiff modes rule the phonons' mean energy, so the Huang–Rhys factor is a lower bound. This isn't the light of a transition within Ti's own d or f shells, which wasn't calculated. This hybrid's light, as it's calculated here, wasn't checked against measurement.", "Where Ti has a partly filled d or f shell, its levels are less sure, since its starting structures and spins come from semilocal functionals, and a hybrid too can misplace such a shell."]}, "run_times": ["HSE06 single point, with a search for lower states, in our DFT code, 2 runs (64 atoms): 46 to 99 s each on 8 vCPUs (AMD EPYC).", "HSE06 relaxation, with a search for lower states, in our DFT code, 6 runs (64 atoms): 53 to 1,820 s each on 8 vCPUs (AMD EPYC, Intel Xeon).", "HSE06 band edges of the host in our DFT code (16 atoms): 16 s on 16 vCPUs (AMD EPYC).", "HSE06 relaxation of the host's own cell in our DFT code (16 atoms): 155 s on 8 vCPUs (Intel Xeon).", "HSE06 band edges of the host in our DFT code (16 atoms): 84 s on 8 vCPUs (Intel Xeon).", "DD-RSH-CAM single point, with a search for lower states, in our DFT code, 2 runs (64 atoms): 71 to 124 s each on 8 vCPUs (AMD EPYC).", "DD-RSH-CAM relaxation, with a search for lower states, in our DFT code, 6 runs (64 atoms): 70 to 2,300 s each on 8 vCPUs (AMD EPYC, Intel Xeon).", "DD-RSH-CAM band edges of the host in our DFT code (16 atoms): 28 s on 16 vCPUs (AMD EPYC).", "DD-RSH-CAM relaxation of the host's own cell in our DFT code (16 atoms): 94 s on 8 vCPUs (AMD EPYC).", "DD-RSH-CAM band edges of the host in our DFT code (16 atoms): 79 s on 8 vCPUs (AMD EPYC).", "HSE06 single point of a reference in our DFT code, 2 runs (2 to 4 atoms): 38 to 49 s each on 8 vCPUs (AMD EPYC, Intel Xeon).", "r²SCAN single point, with a search for lower states, in our DFT code, 4 runs (64 atoms): 20 to 123 s each on 8 vCPUs (AMD EPYC, Intel Xeon).", "r²SCAN single point of a reference in our DFT code, 2 runs (2 to 4 atoms): 4 to 10 s each on 8 vCPUs (AMD EPYC).", "G₀W₀ of the host in our DFT code (16 atoms): 24 s on 16 vCPUs (AMD EPYC).", "G₀W₀ of a doped supercell in our DFT code (64 atoms): 33 s on 16 vCPUs (Intel Xeon)."]}